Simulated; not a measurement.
{"material": "amorphous Ta₉₀Lu₁₀ oxide", "family": "amorphous high-κ oxides", "design": {"base": "Ta", "second": "Lu", "second_percent": 10, "third": null, "third_percent": 0, "fourth": null, "fourth_percent": 0, "nitrogen": 0}, "nominal_atomic_percent": {"Lu": 2.94, "O": 70.59, "Ta": 26.47}, "method": "One cell of this glass, which learned potentials quenched from the melt and DFT then relaxed. One cell's values scatter about the glass's. Springs kept the hot anions from pairing. So fast a quench leaves more disorder than a real glass has, and the composition may really crystallise or unmix. VASP then calculated the cells in r²SCAN+rVV10 at one k-point, without spin. A cell counts as relaxed if no force is over 0.15 eV/Å. A learned potential proposes how the ions follow a strain or a field, and directions in which it slides are pinned. That can leave one cell's modulus a fifth too high. The moduli are Voigt's averages, an upper bound. Neighbours are counted within 1.32 times the cation's usual distance to its three nearest anions, and their means are over the cations. The mean bond length averages each kind of bond's median. The formation energy is from the elements' crystals and molecules, whose runs had their own cutoff and k-meshes, with no correction. The electrons' responses are plain r²SCAN's. The spectrum is of independent electrons on a finer mesh, with the empty bands raised by HSE06's shift. Tauc's line is fitted where α is 30,000 to 200,000 per cm, and no gap is given where it ends well below the cells' lowest transitions. The index is at 633 nm, from ε∞ in a finite field, with that spectrum's dispersion.", "check_against_measurements": {"summary": "Against measurements on dense films and bulk glasses of oxides and oxynitrides, this method's mean error, and its root-mean-square error in a change, were: density 1% low and 5% (45 cases); Young's modulus 18% low and 21% (29 cases); index 1% high and 3% (34 cases); dielectric constant κ 3% low and 37% (76 cases); Tauc gap 13% low and 23% (31 cases, and 1 with no value). Over amorphous materials of all sorts, they were 1% high and 2% for 50 bond lengths, and 1% high and 13% for 53 coordination numbers. No formation energy or thermal conductivity was compared.", "properties": {"density": {"bar": "met", "least_change_taken_as_resolved": "12%"}, "Young's modulus": {"bar": "missed, with an error in a change of 21% (23% among films), against a bar of 11% and 64% for predicting no change", "least_change_taken_as_resolved": "26%"}, "refractive index": {"bar": "missed, with an error in a change of 4.1% among films, against a bar of 3.5% and 19% for predicting no change", "least_change_taken_as_resolved": "7%"}, "dielectric constant κ": {"bar": "missed, with an error in a change of 37% (45% among films), against a bar of 15% and 90% for predicting no change", "least_change_taken_as_resolved": "57%"}, "Tauc gap": {"bar": "missed, with an error in a change of 23%, against a bar of 9% and 39% for predicting no change", "least_change_taken_as_resolved": "26%"}, "mean bond length": {"bar": "missed, with an error in a change of 2.7% among films, against a bar of 2% and 22% for predicting no change", "least_change_taken_as_resolved": "4%"}, "mean coordination number": {"bar": "missed, with an error in a change of 13% (15% among films), against a bar of 10% and 69% for predicting no change", "least_change_taken_as_resolved": "17%"}}}, "atoms_in_the_cell": {"Lu": 3, "O": 72, "Ta": 27}, "density_g_per_cm3": 7.648, "youngs_modulus_gpa": 83.923, "mean_coordination": 5.767, "mean_bond_length_angstrom": 2.001, "formation_energy_ev_per_atom": -3.066, "static_dielectric_constant": 19.038, "refractive_index": 2.073, "tauc_gap_ev": 4.646, "bulk_modulus_gpa": 70.178, "shear_modulus_gpa": 32.261, "electronic_dielectric_constant": 4.126, "hse06_gap_between_levels_at_gamma_ev": 4.61, "failures": [], "structure_from_the_learned_potential": {"cubic_cell_side_angstrom": 11.348, "positions_angstrom": {"Lu": [[8.045, 1.472, 1.137], [0.709, 8.474, 7.577], [11.083, 3.108, 9.076]], "O": [[8.87, 7.116, 4.985], [4.265, 6.194, 8.981], [10.479, 7.584, 8.637], [0.326, 7.937, 5.532], [6.433, 4.153, 9.06], [5.493, 2.368, 1.014], [8.993, 2.453, 4.253], [9.657, 9.761, 6.225], [8.622, 0.746, 7.177], [3.667, 0.383, 2.228], [5.159, 9.716, 3.215], [2.73, 9.563, 7.881], [7.82, 6.105, 7.338], [5.273, 1.646, 7.687], [4.138, 7.13, 3.182], [11.224, 1.903, 7.292], [4.529, 4.343, 2.519], [6.889, 2.105, 5.909], [10.831, 5.058, 9.667], [1.967, 3.011, 8.967], [9.173, 0.199, 11.042], [0.132, 10.348, 1.097], [6.126, 4.768, 4.86], [2.289, 5.264, 5.368], [1.882, 6.671, 7.845], [0.908, 9.792, 9.702], [4.857, 10.719, 6.431], [2.855, 1.319, 6.461], [3.578, 6.423, 0.581], [2.74, 8.43, 10.9], [5.392, 8.352, 0.702], [6.82, 6.268, 2.204], [0.57, 6.949, 0.028], [7.24, 10.771, 5.16], [5.595, 2.147, 3.601], [9.517, 5.39, 1.937], [9.608, 9.014, 3.498], [11.024, 5.527, 4.07], [5.866, 4.993, 0.253], [6.908, 1.448, 10.35], [2.109, 0.077, 0.04], [2.495, 9.114, 1.985], [7.892, 3.476, 0.049], [2.989, 9.847, 4.788], [9.984, 2.564, 1.888], [5.432, 6.167, 6.825], [9.822, 8.675, 10.952], [6.907, 11.008, 8.451], [4.359, 10.712, 11.111], [8.481, 4.735, 4.803], [10.335, 0.436, 5.007], [3.731, 4.084, 7.17], [2.695, 3.001, 3.602], [3.554, 7.572, 5.894], [6.409, 7.224, 9.81], [4.237, 2.717, 9.903], [0.442, 1.995, 10.729], [8.597, 6.17, 10.899], [0.06, 3.194, 3.888], [10.142, 10.976, 8.86], [6.758, 11.09, 1.331], [6.213, 7.801, 4.984], [1.887, 5.576, 2.368], [9.13, 0.203, 2.799], [0.906, 0.599, 3.042], [0.869, 10.637, 6.69], [2.829, 2.645, 0.889], [7.707, 3.667, 2.542], [2.902, 0.622, 9.112], [9.1, 2.378, 9.159], [4.551, 9.061, 9.326], [0.462, 7.672, 2.625]], "Ta": [[1.874, 10.865, 1.833], [10.556, 0.253, 6.991], [4.984, 5.937, 1.858], [6.283, 5.908, 8.504], [7.02, 3.161, 4.407], [5.972, 3.068, 10.638], [1.805, 7.307, 1.339], [6.494, 0.378, 6.769], [3.328, 6.027, 6.965], [10.336, 6.716, 10.226], [2.911, 10.754, 6.4], [3.582, 2.397, 7.891], [4.101, 2.34, 2.396], [2.941, 10.109, 9.823], [7.863, 5.138, 0.954], [8.411, 0.711, 9.231], [4.512, 8.449, 4.449], [9.661, 4.166, 3.401], [2.268, 1.929, 10.589], [7.261, 6.251, 5.527], [8.984, 10.365, 4.629], [4.542, 7.577, 10.398], [10.506, 1.399, 3.275], [1.578, 4.502, 3.864], [10.663, 10.231, 10.745], [10.615, 7.476, 4.173], [5.223, 10.18, 1.344]]}}, "structure_relaxed_by_dft": {"cubic_cell_side_angstrom": 11.253, "positions_angstrom": {"Lu": [[7.958, 1.514, 1.178], [0.721, 8.359, 7.519], [10.938, 3.036, 8.884]], "O": [[8.83, 7.01, 4.867], [4.296, 6.071, 8.952], [10.329, 7.552, 8.534], [0.348, 7.908, 5.442], [6.424, 4.075, 8.934], [5.475, 2.372, 1.026], [8.859, 2.365, 4.192], [9.461, 9.671, 6.057], [8.438, 0.686, 7.071], [3.72, 0.378, 2.165], [5.111, 9.652, 3.213], [2.713, 9.511, 7.786], [7.857, 6.064, 7.309], [5.099, 1.359, 7.596], [4.26, 7.169, 3.396], [11.058, 1.838, 7.104], [4.506, 4.357, 2.513], [6.741, 2.091, 5.949], [10.677, 4.997, 9.493], [1.911, 2.987, 8.839], [9.05, 0.202, 10.954], [0.166, 10.354, 1.117], [6.098, 4.792, 4.763], [2.305, 5.25, 5.397], [1.915, 6.6, 7.875], [0.896, 9.726, 9.623], [4.803, 10.323, 6.115], [2.758, 1.326, 6.33], [3.574, 6.361, 0.642], [2.697, 8.316, 10.798], [5.313, 8.248, 0.792], [6.802, 6.281, 2.242], [0.585, 6.765, 11.231], [7.112, 10.75, 4.95], [5.563, 2.104, 3.594], [9.432, 5.429, 1.987], [9.46, 8.902, 3.33], [10.979, 5.491, 4.051], [5.844, 5.0, 0.245], [6.78, 1.421, 10.243], [2.165, 0.067, 0.055], [2.553, 9.024, 1.932], [7.833, 3.444, 0.034], [2.785, 9.837, 4.642], [9.939, 2.623, 1.894], [5.459, 6.131, 6.8], [9.799, 8.586, 10.932], [6.815, 10.754, 8.325], [4.399, 10.602, 10.948], [8.459, 4.618, 4.887], [10.255, 0.383, 4.906], [3.796, 4.025, 7.098], [2.661, 2.98, 3.618], [3.555, 7.585, 5.943], [6.403, 7.215, 9.763], [4.18, 2.692, 9.793], [0.365, 1.897, 10.58], [8.509, 6.11, 10.794], [0.044, 3.158, 3.956], [9.983, 10.824, 8.771], [6.727, 10.997, 1.363], [6.303, 7.884, 5.111], [1.933, 5.583, 2.415], [9.121, 0.218, 2.698], [1.007, 0.653, 3.089], [0.792, 10.498, 6.613], [2.773, 2.619, 0.897], [7.639, 3.688, 2.537], [2.821, 0.617, 9.013], [8.949, 2.308, 9.001], [4.497, 8.913, 9.221], [0.454, 7.658, 2.53]], "Ta": [[1.922, 10.777, 1.874], [10.348, 0.177, 6.897], [4.937, 6.07, 2.033], [6.333, 5.865, 8.475], [6.975, 3.115, 4.435], [5.907, 3.102, 10.559], [1.814, 7.251, 1.266], [6.399, 0.267, 6.656], [3.364, 5.993, 6.951], [10.235, 6.654, 10.118], [2.741, 10.682, 6.276], [3.512, 2.353, 7.809], [4.081, 2.422, 2.405], [2.934, 10.006, 9.724], [7.769, 5.11, 0.977], [8.234, 0.653, 9.167], [4.615, 8.655, 4.704], [9.576, 4.144, 3.394], [2.211, 1.897, 10.5], [7.235, 6.216, 5.511], [8.849, 10.286, 4.417], [4.544, 7.464, 10.358], [10.506, 1.407, 3.255], [1.566, 4.51, 3.895], [10.571, 10.179, 10.679], [10.542, 7.441, 4.071], [5.161, 10.142, 1.354]]}}, "run_times": ["melt and quench on the learned potential PET-MAD-S 1.6 (with VASP's single points, to correct its pressure), 6 runs (102 atoms): 4,783 to 5,359 s each on 4 vCPUs (Intel Xeon).", "r²SCAN+rVV10 relaxation in VASP, 6 runs (102 atoms): 1,068 to 5,495 s each on 16 vCPUs (AMD EPYC).", "r²SCAN response to a field in VASP, 4 runs (102 atoms): 2,203 to 3,880 s each on 16 vCPUs (AMD EPYC, Intel Xeon).", "r²SCAN+rVV10 force constants in VASP, 4 runs (102 atoms): 693 to 1,067 s each on 16 vCPUs (AMD EPYC).", "r²SCAN+rVV10 elastic constants in VASP, 6 runs (102 atoms): 1,336 to 2,113 s each on 16 vCPUs (AMD EPYC, Intel Xeon).", "HSE06 levels in VASP, 4 runs (102 atoms): 362 to 565 s each on 16 vCPUs (AMD EPYC, Intel Xeon).", "r²SCAN optical spectrum in VASP, 4 runs (102 atoms): 1,064 to 1,541 s each on 16 vCPUs (AMD EPYC)."]}